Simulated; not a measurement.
{"reaction": "[Fe(CH₂N₅)(H₂O)₅]⁺ ⇌ [Fe(CH₂N₅)(OH)(H₂O)₄] + H⁺", "what": "Loss of a proton from Fe(II) with 1 × 5-aminotetrazolate, at a net charge of +1", "ligand": {"name": "5-aminotetrazolate", "as_a_neutral_molecule": "CH₃N₅", "SMILES_without_its_movable_protons,_and_with_its_donors_numbered": "Nc1[n-:1][n:2][n:3][n:4]1"}, "about": "An equilibrium in water at 25 °C and infinite dilution, of the sort that decides what wet etches, cleans and polishes dissolve and keep in solution. A complex here has one central atom, and is given in its lowest form found, with whatever number of bound waters that has. Ions and ligands are crossed to fill series, so many of these species would really precipitate, polymerise or react further, or form too slowly to be seen, and none of that is considered.", "series": ["Loss of a proton from M(II) with 1 × 5-aminotetrazolate, at a net charge of +1", "Loss of a proton from Fe(II) with 1 × L, at a net charge of +1", "Loss of a proton from Fe(II) with n × 5-aminotetrazolate, at a net charge of +2 − n", "Loss of a proton from Fe(II) with 1 × 5-aminotetrazolate, at a net charge of q"], "method": {"solvent": "There are two models of the water, both inside a continuum. The fuller one gives each solute 12 explicit outer waters, beyond any that are bound to its centre. The other has no outer waters. The continuum has no hydrogen bonds, and hydrates small or highly charged ions too weakly, so without outer waters a reaction that neutralises charge is often too favourable by many powers of ten.", "structures": "The learned potential OrbMol-v2, with a cheap continuum and corrections from DFT, searched the number of bound waters, the donors, the protons' places, the shape and the conformation. The lowest forms were then relaxed in B3LYP-D4 by PySCF, in C-PCM water with SMD's radii, with def2-SVP on H to F, def2-TZVP on heavier atoms (less the main groups' f functions), and diffuse functions on N, chalcogens and halogens. They were ranked by their free energy in ωB97M-V, the main method, less 8 kJ/mol for each bound water, which is our estimate of its gain from outer waters. The lowest was given outer waters, as were any close second and any likely form with one or two more bound waters, which may last only among outer ones. The lowest of those was then taken, by that method and the potential's vibrations, or by DFT's own where those were in doubt. It's used in every method. The model with no outer waters uses the form from which that cluster was begun, which needn't be its own lowest. Except under its clusters, a species is described below as it is with no outer waters.", "outer_waters": "The learned potential searched about 250 arrangements of the outer waters on that form, and B3LYP-D4 relaxed the whole of the likeliest cluster in which the solute keeps its protons and ligands. Its vibrations are from one-sided differences of DFT's forces, less the potential's estimate of their anharmonic error. A solute X has the chemical potential of X(H₂O)₁₂, less that of (H₂O)₁₂ at a twelfth of the liquid's concentration. One minimum so stands for the liquid's many arrangements. Bound waters may come off as it relaxes, which leaves more than 12 outer ones, and those further ones are subtracted at water's own chemical potential. The solute's conformation isn't searched again among the waters, so it may keep an inner hydrogen bond that they would really open. A free ligand, or an ion with only water's ligands, usually has the mean of two or three independent searches. Any CCSD(T) value with outer waters is ωB97M-V's, plus what CCSD(T) changes in the reaction without them, in which each proton is for this counted as H₃O⁺ less H₂O. There is none if a species has another form among the waters.", "free_energies": "All methods share the terms for nuclear motion: a rigid rotor with B3LYP-D4's unscaled harmonic vibrations, from differences of its forces, with Grimme's free-rotor entropy for modes under about 100 cm⁻¹. Small imaginary wavenumbers, which waters' nearly free turns often give, count as real. The terms include the spin's multiplicity and the symmetry number, which for a complex and its clusters is that of its donors on the nearest ideal polyhedron, halved if it's chiral and its ligand isn't. A linear complex has the whole molecule's, if that is larger. Other forms, conformers and orbital degeneracy aren't counted. Solutes are at 1 mol/L, and water is the pure liquid.", "energies": "Final energies are single points by PySCF, in the def2-TZVPD basis with density fitting, in SMD's continuum of water at 25 °C, with SMD18's radii for Br and I and at least 2 Å for each metal. Elements past Kr have def2's scalar-relativistic core potentials, and there is no other relativity, no spin–orbit coupling and no counterpoise correction. The second continuum is C-PCM, with 1.2 times the van der Waals radii (1.32 Å for H, and at least 2.4 Å for metals) and no surface tensions. The values in a vacuum are on the same structures. There most ions with two or more negative charges don't bind their last electrons, which only the basis holds in. Open shells are unrestricted. Several fillings of the centre's open shell were tried where its levels lie close.", "water": "With outer waters, a water molecule's chemical potential is the step from (H₂O)₁₂ to (H₂O)₁₃, by the means of about 16 searches of each. Without them, it's that of one molecule in the continuum, at 55.34 mol/L.", "protons": "With outer waters, the proton's chemical potential is calculated, as the step from (H₂O)₁₂ to H⁺(H₂O)₁₂. Without them it isn't calculated: its hydration free energy is −1112.5 kJ/mol, which Tissandier and colleagues derived from measurements (as given by Kelly, Cramer and Truhlar, J. Phys. Chem. B 111, 408).", "properties": "Charges, spins and Wiberg's bond orders are of ωB97M-V's orbitals in SMD, in intrinsic atomic orbitals that are built on the free atoms' Hartree–Fock orbitals. The frontier levels are that calculation's too, where the lowest empty one is often a diffuse state, and the dipole is about the centre of mass.", "tests": "Of 464 species that were searched again with twice the starts, 13 came out over 14 kJ/mol lower with outer waters, which is 2.5 powers of ten in a constant, and 13 as much higher. The largest fall was 25 kJ/mol. Of 925 searches of outer waters on ions that had several, 1 ended over 25 kJ/mol above their middle one, or the lower of two. Such a stray is left out, but wouldn't be noticed in a complex with a ligand, which nearly always has only one. In 189 reactions with no outer waters, ωB97M-V/def2-QZVPPD was 2.9 kJ/mol from the main method on average (4.2% of their free energies' mean size). In 189 reactions with no outer waters, ωB97M-V by Psi4 was 0.9 kJ/mol from the main method on average (1.3% of their free energies' mean size).", "runs": "The runs below include those on rival forms, whose warnings needn't apply to the forms that are used."}, "results": [{"model": "with 12 outer waters", "equation": "[Fe(CH₂N₅)(H₂O)₅]⁺ ⇌ [Fe(CH₂N₅)(OH)(H₂O)₄] + H⁺", "known_error": "Against 183 pKa values of complexes and oxoacids that were measured, or follow from measured constants, ωB97M-V's values with 12 outer waters were 1.6 powers of ten off on average (26% of their mean size), with a mean error of −0.3. The other methods' average misses were: PBE0-D3(BJ) 2.2, r²SCAN-D4 2.6, CCSD(T) 2.1 (on 81). Between like-charged cases that differ only in the ion or the ligand, the 1548 changes were off by 55% of their measured mean size, and 90% of the 1221 of a power of ten or more had the right sign. Within one oxidation state, the 563 changes were off by 80% of their measured mean size, and 85% of the 362 of a power of ten or more had the right sign. The check of ωB97M-V, whose marks were 2 powers of ten, 50% and 85%, was missed. For the 50 with this case's charges, the mean error was −0.1, with a standard deviation of 2.5. Too few have this ion or this ligand to give an error for those.", "scatter": "Independent searches of one solute's outer waters scatter by about 6 kJ/mol, which here is a standard deviation of about 1.4 in the value.", "pKa": {"ωB97M-V": 8.1, "PBE0-D3(BJ)": 7.5, "r²SCAN-D4": 6.3}, "agreement": "The 3 methods agree in sign, and span 1.8, or 22% of ωB97M-V's value. They share the structures and the model of the water, whose errors aren't in that spread."}, {"model": "with no outer waters", "equation": "[Fe(CH₂N₅)(H₂O)₅]⁺ ⇌ [Fe(CH₂N₅)(OH)(H₂O)₄] + H⁺", "known_error": "Against 184 pKa values of complexes and oxoacids that were measured, or follow from measured constants, ωB97M-V's values with no outer waters were 3.7 powers of ten off on average (61% of their mean size), with a mean error of −1.6. The other methods' average misses were: PBE0-D3(BJ) 3.7, r²SCAN-D4 3.6, LC-ωPBE-D3(BJ) 3.8, CCSD(T) 4.3 (on 98). Between like-charged cases that differ only in the ion or the ligand, the 1583 changes were off by 91% of their measured mean size, and 87% of the 1256 of a power of ten or more had the right sign. Within one oxidation state, the 564 changes were off by 118% of their measured mean size, and 85% of the 363 of a power of ten or more had the right sign. The check of ωB97M-V, whose marks were 2 powers of ten, 50% and 85%, was missed. For the 50 with this case's charges, the mean error was −2.6, with a standard deviation of 3.1. Too few have this ion or this ligand to give an error for those.", "pKa": {"ωB97M-V": 8.1, "PBE0-D3(BJ)": 11.3, "r²SCAN-D4": 9.6, "LC-ωPBE-D3(BJ)": 11.3}, "agreement": "The 4 methods agree in sign, and span 3.2, or 40% of ωB97M-V's value. They share the structures and the model of the water, whose errors aren't in that spread.", "in_another_continuum": {"ωB97M-V in C-PCM": 7.2}}], "free_energy's_parts_kJ_per_mol": {"ωB97M-V energy in a vacuum": 1035.5, "ωB97M-V SMD solvation": 177.6, "the protons' cited hydration": -1112.5, "B3LYP-D4 nuclear motion, with spin and symmetry": -54.4, "total with no outer waters": 46.1, "ωB97M-V change to the model with outer waters": 0.0, "total with 12 outer waters": 46.1}, "species": [{"species": "[Fe(CH₂N₅)(H₂O)₅]⁺", "spin": "quintet", "spins_tried": ["quintet"], "ωB97M-V_⟨S²⟩": 6.006, "coordination_number": 6, "shape": "octahedral", "opposite_each_other": ["H₂O and H₂O", "H₂O and H₂O", "H₂O and ring N (like atom 2) of CH₂N₅"], "bonds_to_the_centre": [{"donor": "ring N (like atom 2) of CH₂N₅", "B3LYP-D4_lengths_Å": [2.1], "ωB97M-V_bond_orders": [0.23]}, {"donor": "H₂O", "B3LYP-D4_lengths_Å": [2.149, 2.161, 2.173, 2.2, 2.202], "ωB97M-V_bond_orders": [0.16, 0.16, 0.15, 0.14, 0.14]}], "ωB97M-V_charges_e": {"Fe": 1.42, "CH₂N₅": -0.79, "H₂O, on average": 0.07}, "ωB97M-V_spin_on_the_centre": 3.79, "most_positive_proton": {"on": "O", "ωB97M-V_charge_e": 0.436, "B3LYP-D4_bond_length_Å": 0.971}, "ωB97M-V_levels_eV": {"highest filled": -8.708, "lowest empty": 0.477}, "ωB97M-V_dipole_D": 14.14, "ωB97M-V_SMD_solvation_energy_kJ_per_mol": -361.4, "B3LYP-D4_zero_point_energy_kJ_per_mol": 459.9, "symmetry_number": 4, "searched": {"relaxations by the learned potential": 660, "constitutions ranked by DFT": 92, "forms that DFT began to relax": 12}, "other_forms": [{"form": "[Fe(CH₂N₅)(H₂O)₅]⁺", "spin": "quintet", "shape": "octahedral", "donors": {"ring N (like atom 1) of CH₂N₅": 1, "H₂O": 5}, "free_energy_above_it_with_no_outer_waters_kJ_per_mol": {"ωB97M-V": 2.5, "PBE0-D3(BJ)": 3.2, "r²SCAN-D4": 6.0, "LC-ωPBE-D3(BJ)": 2.9}}, {"form": "[Fe(CH₂N₅)(H₂O)₄]⁺", "spin": "quintet", "shape": "trigonal bipyramidal", "donors": {"ring N (like atom 2) of CH₂N₅": 1, "H₂O": 4}, "free_energy_above_it_with_no_outer_waters_kJ_per_mol": {"ωB97M-V": 11.5, "PBE0-D3(BJ)": 7.0, "r²SCAN-D4": 11.2, "LC-ωPBE-D3(BJ)": 5.5}}], "B3LYP-D4_harmonic_wavenumbers_cm⁻¹": "73i 31 53 57 78 88 93 109 121 125 127 128 139 163 190 204 228 253 275 291 294 306 313 317 337 352 381 387 434 445 458 539 547 550 552 643 715 727 763 781 1055 1099 1107 1190 1248 1297 1465 1541 1571 1575 1579 1580 1586 1616 3534 3550 3632 3653 3745 3749 3754 3805 3806 3820 3824 3829", "B3LYP-D4_atoms_Å": "Fe 0.000 0.000 0.000; N -3.024 3.744 -2.503; C -2.419 3.033 -1.496; N -1.650 1.952 -1.681; N -1.232 1.642 -0.442; N -1.713 2.480 0.436; N -2.471 3.378 -0.191; H -3.197 3.221 -3.358; H -3.818 4.308 -2.213; O -0.174 0.624 2.102; O -0.080 -0.361 -2.170; O 1.790 1.205 -0.263; O -1.653 -1.370 0.244; O 1.313 -1.648 0.419; H 0.639 0.846 2.582; H -0.698 1.449 2.065; H -0.603 0.409 -2.486; H 0.751 -0.345 -2.670; H 2.582 0.876 0.192; H 1.713 2.139 -0.009; H -2.532 -0.965 0.160; H -1.678 -1.869 1.077; H 1.325 -2.015 1.318; H 1.281 -2.415 -0.176", "forms_compared_with_outer_waters": {"about": "Each is from its own search, and as DFT left it. Their free energies are by ωB97M-V and the learned potential's vibrations, and are unsure by about 10 kJ/mol. ", "forms": [{"form": "[Fe(CH₂N₅)(H₂O)₅]⁺", "spin": "quintet", "shape": "octahedral", "donors": {"ring N (like atom 2) of CH₂N₅": 1, "H₂O": 5}, "free_energy_kJ_per_mol": 0}, {"form": "[Fe(CH₂N₅)(H₂O)₅]⁺", "spin": "quintet", "shape": "octahedral", "donors": {"ring N (like atom 1) of CH₂N₅": 1, "H₂O": 5}, "free_energy_kJ_per_mol": 2}]}, "its_clusters_with_outer_waters": [{"hydrogen_bonds_given_to_the_outer_waters": 10, "hydrogen_bonds_taken_from_them": 5, "ωB97M-V_charge_on_them_e": 0.31, "B3LYP-D4_bonds_to_the_centre_Å": {"ring N (like atom 2) of CH₂N₅": [2.184], "H₂O": [2.135, 2.136, 2.158, 2.207, 2.224]}, "ωB97M-V_chemical_potential_less_that_with_no_outer_waters_kJ_per_mol": -22.5}], "the_first_cluster's_B3LYP-D4_atoms_Å": "Fe 0.000 0.000 0.000; N -2.986 4.607 -0.926; C -2.209 3.664 -0.330; N -1.814 2.514 -0.904; N -1.020 1.931 0.018; N -0.947 2.673 1.079; N -1.677 3.776 0.905; H -3.531 4.301 -1.727; H -3.445 5.290 -0.315; O 0.288 0.438 2.161; O -0.256 -0.428 -2.100; O 1.843 1.009 -0.383; O -1.876 -0.946 0.376; O 1.048 -1.918 0.306; H 1.231 0.397 2.479; H 0.004 1.376 2.209; H -0.418 0.348 -2.681; H 0.453 -0.965 -2.529; H 2.634 0.450 -0.226; H 1.936 1.418 -1.284; H -2.561 -0.586 -0.242; H -1.888 -1.928 0.269; H 0.741 -2.388 1.123; H 0.936 -2.588 -0.406; O 0.424 -3.980 -1.498; H -0.422 -4.000 -0.988; H 0.882 -4.806 -1.277; O -1.686 -3.688 0.221; H -2.468 -4.249 0.333; H -1.187 -3.731 1.074; O -1.136 -1.262 3.770; H -0.847 -1.144 4.687; H -0.652 -0.572 3.253; O 1.596 -2.107 -3.174; H 2.481 -1.943 -2.814; H 1.242 -2.855 -2.643; O 2.840 0.148 2.973; H 3.298 0.985 3.141; H 3.256 -0.216 2.156; O 1.963 2.228 -2.792; H 2.480 1.743 -3.454; H 1.031 2.184 -3.112; O -3.594 0.318 -1.339; H -3.047 1.136 -1.366; H -3.537 -0.050 -2.234; O -4.150 6.643 0.968; H -3.493 6.397 1.663; H -5.006 6.357 1.322; O -0.064 -3.297 2.371; H 0.425 -3.933 2.912; H -0.454 -2.629 2.997; O -2.141 5.824 2.672; H -1.929 5.038 2.091; H -2.448 5.448 3.510; O -0.715 1.966 -3.364; H -1.240 2.258 -2.573; H -1.253 2.153 -4.148; O 3.562 -0.921 0.546; H 4.318 -1.449 0.251; H 2.756 -1.483 0.438"}, {"species": "[Fe(CH₂N₅)(OH)(H₂O)₄]", "spin": "quintet", "spins_tried": ["quintet"], "ωB97M-V_⟨S²⟩": 6.006, "coordination_number": 6, "shape": "octahedral", "opposite_each_other": ["H₂O and H₂O", "H₂O and H₂O", "OH and ring N (like atom 1) of CH₂N₅"], "bonds_to_the_centre": [{"donor": "ring N (like atom 1) of CH₂N₅", "B3LYP-D4_lengths_Å": [2.138], "ωB97M-V_bond_orders": [0.21]}, {"donor": "OH", "B3LYP-D4_lengths_Å": [1.937], "ωB97M-V_bond_orders": [0.37]}, {"donor": "H₂O", "B3LYP-D4_lengths_Å": [2.254, 2.292, 2.297, 2.327], "ωB97M-V_bond_orders": [0.12, 0.12, 0.11, 0.11]}], "ωB97M-V_charges_e": {"Fe": 1.38, "CH₂N₅": -0.79, "H₂O, on average": 0.04, "OH": -0.77}, "ωB97M-V_spin_on_the_centre": 3.77, "most_positive_proton": {"on": "O", "ωB97M-V_charge_e": 0.428, "B3LYP-D4_bond_length_Å": 0.97}, "ωB97M-V_levels_eV": {"highest filled": -8.168, "lowest empty": 0.606}, "ωB97M-V_dipole_D": 9.87, "ωB97M-V_SMD_solvation_energy_kJ_per_mol": -183.8, "B3LYP-D4_zero_point_energy_kJ_per_mol": 425.3, "symmetry_number": 4, "searched": {"relaxations by the learned potential": 220, "constitutions ranked by DFT": 31, "forms that DFT began to relax": 9}, "other_forms": [{"form": "[Fe(CH₂N₅)(OH)(H₂O)₃]", "spin": "quintet", "shape": "trigonal bipyramidal", "donors": {"ring N (like atom 2) of CH₂N₅": 1, "OH": 1, "H₂O": 3}, "free_energy_above_it_with_no_outer_waters_kJ_per_mol": {"ωB97M-V": -4.5, "PBE0-D3(BJ)": -13.3, "r²SCAN-D4": -12.2, "LC-ωPBE-D3(BJ)": -13.4}}, {"form": "[Fe(CH₂N₅)(OH)(H₂O)₂]", "spin": "quintet", "shape": "tetrahedral", "donors": {"ring N (like atom 1) of CH₂N₅": 1, "OH": 1, "H₂O": 2}, "free_energy_above_it_with_no_outer_waters_kJ_per_mol": {"ωB97M-V": 6.4, "PBE0-D3(BJ)": -5.7, "r²SCAN-D4": 1.4, "LC-ωPBE-D3(BJ)": -9.4}}], "B3LYP-D4_harmonic_wavenumbers_cm⁻¹": "8 32 70 76 80 92 104 110 119 130 132 141 148 164 175 184 197 225 242 255 271 285 314 336 360 398 429 442 458 480 481 489 555 620 711 731 745 763 817 1054 1123 1136 1158 1191 1306 1484 1543 1574 1579 1582 1592 1606 3469 3501 3601 3635 3747 3757 3805 3809 3821 3825 3836", "B3LYP-D4_atoms_Å": "Fe 0.000 0.000 0.000; N -0.153 -3.477 0.773; C 0.857 -2.750 1.389; N 0.999 -1.425 1.242; N 2.097 -1.100 1.952; N 2.595 -2.180 2.475; N 1.841 -3.246 2.145; H -1.082 -3.093 0.959; H -0.122 -4.468 1.005; O 2.093 0.431 -0.844; O -0.175 -1.731 -1.492; O -1.916 -0.727 0.938; O -0.765 1.401 -1.097; O 0.556 1.344 1.817; H 2.201 1.362 -1.098; H 2.756 0.287 -0.149; H -0.203 -2.561 -0.964; H -1.012 -1.716 -1.981; H -2.232 -0.206 1.694; H -2.675 -0.784 0.336; H -1.702 1.582 -0.938; H 1.327 0.861 2.176; H 0.903 2.207 1.544", "forms_compared_with_outer_waters": {"about": "Each is from its own search, and as DFT left it. Their free energies are by ωB97M-V and the learned potential's vibrations, and are unsure by about 10 kJ/mol. ", "forms": [{"form": "[Fe(CH₂N₅)(OH)(H₂O)₄]", "spin": "quintet", "shape": "octahedral", "donors": {"ring N (like atom 1) of CH₂N₅": 1, "H₂O": 4, "OH": 1}, "free_energy_kJ_per_mol": 0}, {"form": "[Fe(CH₂N₅)(OH)(H₂O)₃]", "spin": "quintet", "shape": "trigonal bipyramidal", "donors": {"ring N (like atom 2) of CH₂N₅": 1, "OH": 1, "H₂O": 3}, "free_energy_kJ_per_mol": 0}]}, "its_clusters_with_outer_waters": [{"hydrogen_bonds_given_to_the_outer_waters": 7, "hydrogen_bonds_taken_from_them": 7, "ωB97M-V_charge_on_them_e": -0.12, "B3LYP-D4_bonds_to_the_centre_Å": {"ring N (like atom 1) of CH₂N₅": [2.157], "OH": [2.016], "H₂O": [2.246, 2.254, 2.259, 2.289]}, "ωB97M-V_chemical_potential_less_that_with_no_outer_waters_kJ_per_mol": -29.5}], "the_first_cluster's_B3LYP-D4_atoms_Å": "Fe 0.000 0.000 0.000; N -0.333 -3.374 0.762; C 0.674 -2.723 1.439; N 0.856 -1.392 1.408; N 1.942 -1.170 2.169; N 2.406 -2.295 2.611; N 1.634 -3.303 2.169; H -1.223 -2.872 0.804; H -0.425 -4.358 1.007; O 2.065 0.494 -0.734; O 0.056 -1.696 -1.537; O -1.958 -0.822 0.770; O -0.905 1.143 -1.393; O 0.065 1.732 1.441; H 1.943 1.201 -1.407; H 2.781 0.824 -0.128; H -0.137 -2.532 -1.067; H -0.693 -1.542 -2.153; H -2.220 -0.242 1.517; H -2.698 -0.743 0.123; H -1.589 1.719 -1.022; H 0.853 1.709 2.036; H 0.127 2.590 0.937; O 0.181 4.021 0.003; H -0.770 4.142 -0.235; H 0.593 3.691 -0.824; O 2.334 1.404 2.927; H 2.259 0.419 2.765; H 2.383 1.524 3.887; O -2.375 1.296 2.485; H -1.448 1.560 2.253; H -2.490 1.465 3.431; O 1.086 2.572 -2.244; H 0.241 2.051 -2.033; H 1.062 2.774 -3.190; O 4.161 1.244 0.832; H 4.524 0.337 0.962; H 3.686 1.443 1.667; O -2.034 -0.554 -2.968; H -1.597 0.203 -2.443; H -2.053 -0.280 -3.896; O -2.471 4.228 -0.731; H -2.933 5.020 -0.419; H -3.000 3.463 -0.385; O 3.307 -1.957 -1.119; H 2.800 -1.112 -1.093; H 2.656 -2.639 -0.897; O -3.959 -0.386 -1.081; H -4.736 -0.957 -1.166; H -3.426 -0.507 -1.906; O 4.975 -1.451 1.030; H 4.422 -1.701 0.250; H 4.459 -1.782 1.785; O -3.855 2.099 0.260; H -3.924 1.272 -0.264; H -3.397 1.836 1.089; O 2.025 -5.976 2.807; H 1.879 -5.013 2.599; H 1.573 -6.117 3.651"}], "run_times": ["a search by a learned potential (OrbMol-v2, with a cheap continuum), with single points by B3LYP-D4 in C-PCM water in PySCF (27 atoms): 631 s on 16 vCPUs (AMD EPYC).", "relaxation of the likeliest forms by B3LYP-D4 in C-PCM water, in PySCF, 2 runs (23 to 27 atoms): 1,245 to 3,096 s each on 16 vCPUs (AMD EPYC).", "a search by a learned potential (OrbMol-v2, with a cheap continuum), with single points and forces by B3LYP-D4 in C-PCM water in PySCF, 3 runs (23 to 27 atoms): 1,067 to 1,309 s each on 16 vCPUs (AMD EPYC, Intel Xeon).", "relaxation of the likeliest forms by B3LYP-D4 in C-PCM water, in PySCF, 2 runs (21 atoms): 256 to 630 s each on 8 vCPUs (AMD EPYC, Intel Xeon).", "a search by a learned potential (OrbMol-v2, with a cheap continuum), with single points by B3LYP-D4 in C-PCM water in PySCF (3 atoms): 18 s on 8 vCPUs (AMD EPYC).", "relaxation of the likeliest forms by B3LYP-D4 in C-PCM water, in PySCF (3 atoms): 17 s on 4 vCPUs (AMD EPYC).", "vibrations by B3LYP-D4 in C-PCM water, in PySCF (3 atoms): 5 s on 4 vCPUs (AMD EPYC).", "def2-TZVPD single points in PySCF, in four functionals in SMD water, and in ωB97M-V also in C-PCM and a vacuum, 12 runs (3 to 24 atoms): 11 to 1,549 s each on 4 vCPUs (AMD EPYC, Intel Xeon).", "vibrations by B3LYP-D4 in C-PCM water, in PySCF, 6 runs (17 to 24 atoms): 506 to 1,222 s each on 16 vCPUs (AMD EPYC, Intel Xeon).", "a search of outer waters by a learned potential (OrbMol-v2, with a cheap continuum), 4 runs (56 to 60 atoms): 720 to 1,719 s each on 32 vCPUs (AMD EPYC, Intel Xeon).", "relaxation with outer waters by B3LYP-D4 in C-PCM water, in PySCF, 4 runs (56 to 60 atoms): 1,473 to 2,601 s each on 32 vCPUs (AMD EPYC, Intel Xeon).", "def2-TZVPD single points in PySCF, in three functionals in SMD water, 4 runs (56 to 60 atoms): 1,065 to 2,046 s each on 32 vCPUs (AMD EPYC, Intel Xeon).", "vibrations with outer waters by B3LYP-D4 in C-PCM water, in PySCF, 10 runs (59 to 60 atoms): 1,717 to 2,318 s each on 32 vCPUs (AMD EPYC, Intel Xeon)."]}